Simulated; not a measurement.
{"formula": "CuPdOSe", "space_group": "P4/nmm", "property": "surface energy and work function", "of": {"face": "(1 0 0)", "termination": "CuPdOSe, with CuPdOSe at 2.16 Å beneath it as cut"}, "method": {"name": "r²SCAN on a slab", "program": "dft", "known_error": "In our r²SCAN tests, work functions were 0.2 eV too low on average and up to 0.7 (37 faces of 16 crystals), and five elements' mean surface energies within 21% of measurement; compounds' are untested."}, "notes": ["The surface stress is rough: in our test on one face of a metal, it went from 0.8 to 1.9 N/m with the mesh and the thickness.", "The cut breaks 7.0 Cu–Pd (2.64 Å), 7.0 Pd–Pd (3.06 Å) and 7.0 Pd–Se (2.64 Å) bonds per nm², for the two new faces together.", "The slab is bare and stoichiometric. A learned potential (PET-OMat) chose its cut and starting positions, from which r²SCAN relaxed it, with its middle held. A reconstruction may have been missed, and no other thickness was tried."], "caution": "Some of these results are doubtful; see the notes after them.", "structure": {"origin_choice": 2, "cell": {"a": 4.325, "c": 6.58}, "sites": [["Cu", "2c", 0.25, 0.25, 0.2305], ["Pd", "2a", 0.75, 0.25, 0], ["O", "2c", 0.25, 0.25, 0.5105], ["Se", "2c", 0.25, 0.25, 0.7688]], "relaxed_in": "r²SCAN", "starting_structure": "a calculated one from the Open Quantum Materials Database", "slab": {"atoms": 24, "thickness_A": 13.0, "surface_cell": {"a": 4.32, "b": 6.58, "gamma": 90.0}}}, "values": {"surface_energy_J_per_m2": null, "work_function_eV": 5.17, "tensile_surface_stress_averaged_over_directions_N_per_m": 0.6, "outer_atoms_move_out_from_slab_middle_A": {"Cu": -1.01, "Pd": -0.28, "O": 0.54, "Se": 0.62}}, "ground_state": {"method": "r²SCAN", "program": "dft", "energy_above_hull_meV_per_atom": 476, "magnetic_order": "none"}, "notes_on_the_results": {"notes": ["Relaxed in a learned potential, the crystal would itself distort in this face's cell. That may have lowered the surface energy by up to 0.28 J/m², so it isn't given as a value. The slab's free planes may have distorted too, so its other values are less sure.", "Relaxing moves Cu atoms by up to 2.2 Å, so the values are of a face that has rearranged, and may no longer end as it was cut.", "The atoms of so soft a crystal can stay where the learned potential left them, with forces under the limit, so the outer atoms' moves are unsure."]}, "run_times": {"this_property": ["The learned potential PET-OMat, first guess at the structure, which DFT may not use (8 atoms): 11 s on 4 vCPUs (AMD EPYC).", "The learned potential PET-OMat, screening and relaxations of candidate slabs, 3 runs (at most 112 atoms): from 2.1 min (1 face) to 7.3 min (12 faces) on 16 vCPUs, summing to 14 min.", "r²SCAN relaxation in a fixed cell, 5 runs (cell with vacuum): from 61 s (64 atoms, 18 k-points, 6 steps) to 3.7 min (48 atoms, 25 k-points, 13 steps) on 16 vCPUs, summing to 9.9 min.", "r²SCAN single point, 6 runs: from 40 s (16 atoms, 990 k-points) to 3.2 min (48 atoms, 49 k-points, cell with vacuum) on 16 vCPUs, summing to 8.1 min.", "r²SCAN single point, 3 runs (8 atoms): from 25 s (1,755 k-points) to 74 s (1,715 k-points) on 4 vCPUs (AMD EPYC), summing to 2.4 min.", "Together these used 8.7 vCPU-hours.", "These runs were for 5 cuts of its faces together."]}}